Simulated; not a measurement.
{"formula": "KMgPuBr6", "space_group": "P-31c", "property": "magnetic ordering temperature, exchange couplings and magnons", "method": {"name": "r²SCAN+U (U = 1 eV on Pu) fit to collinear orders' energies, with a classical Monte Carlo", "program": "The DFT code and UppASD 6.0.2", "known_error": "Our tests had too few crystals with such spins to give its error."}, "notes": ["These values belong to the calculated collinear order, which may well not be the real one, and another order would have others.", "The couplings are from the energies of collinear orders, with the relaxed crystal held. 9 runs were made, in cells of up to 36 atoms. The k-meshes have 8 to 32 points. The order's distortion, which is averaged out of the structure, is left out of these runs too. It lowers the calculated order, so the model can understate that order's stability and its ordering temperature.", "The remaining notes are on the crystal's structure and ground state.", "With spin–orbit coupling a gap in r²SCAN+U is usually too narrow, so it needn't be nearer the real one than the gap without.", "r²SCAN+U can choose the wrong magnetic order, or give one to a crystal that really has none."], "caution": "Some of these results are doubtful; see the notes after them.", "values": {"curie_temperature_K": null}, "structure": {"cell": {"a": 7.239, "c": 14.138}, "sites": [["K", "2b", 0, 0, 0], ["Mg", "2c", "1/3", "2/3", 0.25], ["Pu", "2d", "2/3", "1/3", 0.25], ["Br", "12i", 0.0209, 0.3762, 0.1387]], "relaxed_in": "r²SCAN+U (U = 1 eV on Pu)", "starting_structure": "a calculated one from the Alexandria database"}, "ground_state": {"method": "r²SCAN+U", "program": "dft", "energy_above_hull_meV_per_atom": 21, "magnetic_order": "ferromagnetic", "kind_of_order_is_decided_in_this_method": false}, "notes_on_the_results": {"notes": ["Because of the f moments of Pu, none of the figures below is given as a value.", "They are fitted to E = −Σ J e·e over pairs of unit vectors, so a positive J favours parallel spins. There are 2 couplings, out to 8.2 Å, which take in those of longer bonds. The fit misses the energies by 0.00 meV per spin, where those energies span 0.03 meV per spin. The spins are Pu 5.0 μB, by the orders' net moments. Spin–orbit coupling is left out, and the functional describes the f moments of Pu badly, so what follows may be far from the truth.", "No coupling reaches 0.01 meV, so its spins are as good as free, and there are no values.", "The remaining notes are on the crystal's structure and ground state.", "The ground state's moments on plutonium are the spins alone, without the orbital moments that spin–orbit coupling brings. The real moments on plutonium, and their order, may be quite different, or they may vanish.", "The magnetic order is undecided, since the lowest states are too close to rank with confidence. The spins lie 7.2 Å or more apart and hardly couple, so they would be paramagnetic at all but the lowest temperatures.", "An order of the f orbitals shifts atoms by up to 0.02 Å, which is averaged out in the structure that is given."]}, "run_times": {"this_property": ["r²SCAN+U single point, 2 runs (18 atoms, 32 k-points, spin-polarised): 3.3 to 4.0 min each on 4 vCPUs (Intel Xeon).", "r²SCAN+U single point, 7 runs (36 atoms, spin-polarised): from 44 s (12 k-points) to 2.6 min (16 k-points) on 16 vCPUs (Intel Xeon), summing to 11 min.", "Together these used 3.4 vCPU-hours."]}}